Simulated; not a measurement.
{"material": "A stack of α-In₂Se₃-type In₂S₃ (fourfold side down), α-In₂Se₃-type In₂S₃ (fourfold side down) and α-In₂Se₃-type In₂S₃ (fourfold side up), from the bottom, stacked as AbBcA BaAcB AcBbA", "series": ["3 layers of α-In₂Se₃-type In₂S₃: the stacking changes"], "method": "Plane-wave PAW DFT in VASP, with static nuclei and a dipole correction, for a free-standing stack. It's relaxed in r²SCAN+rVV10 at 380 eV and 12×12 k-points, and again in each of rev-vdW-DF2, optB86b-vdW and LDA, on that method's own lattice. The lattice is the lone layer's. HSE06-D3(BJ) gives single points on the r²SCAN+rVV10 structures, at 350 eV and 6×6 k-points. Levels are generalised Kohn–Sham ones, on the mesh and the lines of symmetry, or for HSE06 on its mesh and at the main method's edges and valleys. Spin–orbit coupling is left out unless it's named, and starts with spin were tried in r²SCAN+rVV10. Each layer's type of structure is assumed, and it may never have been made in that form. The stacking is chosen, and keeps its threefold symmetry. It needn't be the lowest. Where a gap is closed, or so small that the smearing lets charge cross it, those k-points are too few. So unless a doubt says otherwise, the levels there, and any step and moved electrons, are from single points with 30×30 k-points and a smearing of 0.01 eV. So is the binding energy, while the structures keep the usual settings. The FFT grids are set by hand, so that compared runs share them, and VASP warns wherever one is under its accurate size.", "definitions": "A stacking's letters are its planes' sites from the bottom, with capitals for the anions and a space between layers. Two layers are parallel if the sites run the same way from the first plane of each to its second. The binding energy is against the layers alone on the same lattice, per area of one interface, and a spacing is between the facing planes of atoms. The potential's step is the electrostatic potential in the vacuum above less that below, and so is positive where the dipole points up. An electron's vacuum level is that much higher below than above. The polarisation is the dipole per area, which is ε₀ times the step. The moved electrons are those that cross the middle of a gap as the layers are put together. A rise is null if it's under 60 mV and the bands touch or overlap.", "known_errors": ["Against measurements, r²SCAN+rVV10's mean absolute error, as a share of their mean, is 16% for the steps of BN's and four dichalcogenides' parallel stacks of 2 to 6 layers (chiefly Wang et al., arXiv:2108.07659, and Cao et al., arXiv:2407.20303; 14 values, mostly too low; 18% in changes between like cases, with 13 of 16 the right way; mark met); 0.3% for hexagonal layers' lattice constants, against their bulk crystals' (11 values, mostly too high; 2.2% in changes between like cases, with 53 of 53 the right way; mark met); 1.6% for the distances between layers' middles, against their bulk crystals' (13 values, mostly too high; 3.4% in changes between like cases, with 67 of 67 the right way; mark met). The marks are our own, and were set beforehand.", "r²SCAN+rVV10's steps are 10% off measured ones in bilayers and 20% in thicker stacks, for BN and dichalcogenides. It puts MoS₂'s above those of WS₂, MoSe₂ and WSe₂, where the one study of all four puts it lowest.", "The LDA has no long-range dispersion. Its binding energies in an early sample of bilayers differ from r²SCAN+rVV10's by 34% (144 cases, mostly below, and 50% at worst).", "Band edges and gaps weren't checked against measurements. These methods' gaps, HSE06's included, are usually under a free layer's quasiparticle gap."], "doubts": ["Some of these results are doubtful; see the notes after them."], "layers": [{"layer": "α-In₂Se₃-type In₂S₃ (fourfold side down)", "structure": "of α-In₂Se₃'s type", "r²SCAN+rVV10": {"own_lattice_constant_A": 3.868, "strain_percent": 0.0, "size_of_its_own_step_V": 1.64}}, {"layer": "α-In₂Se₃-type In₂S₃ (fourfold side up)", "structure": "of α-In₂Se₃'s type", "r²SCAN+rVV10": {"own_lattice_constant_A": 3.868, "strain_percent": 0.0, "size_of_its_own_step_V": 1.64}}], "each_layer_against_the_one_below": ["antiparallel", "parallel"], "lattice_constant_A": {"r²SCAN+rVV10": 3.868, "rev-vdW-DF2": 3.891, "optB86b-vdW": 3.882, "LDA": 3.824}, "binding_energy_meV_per_A2": {"r²SCAN+rVV10": 16.02, "LDA": 10.26}, "spacings_from_the_bottom_A": {"r²SCAN+rVV10": [3.009, 2.954], "rev-vdW-DF2": [2.927, 2.81], "optB86b-vdW": [2.932, 2.82], "LDA": [2.803, 2.665]}, "potential's_step_mV": {"r²SCAN+rVV10": -1532.5, "rev-vdW-DF2": -990.8, "optB86b-vdW": -1042.5, "LDA": -1042.0}, "methods_agree_on_its_sign": "yes", "polarisation_pC_per_m": {"r²SCAN+rVV10": -13.569, "rev-vdW-DF2": -8.773, "optB86b-vdW": -9.23, "LDA": -9.226}, "rise_of_the_mean_potential_at_the_atoms_from_each_layer_to_the_next_mV": {"r²SCAN+rVV10": [-1546.7, null], "rev-vdW-DF2": [-1105.2, 89.3], "rev-vdW-DF2 with spin–orbit coupling": [-1105.5, 88.3], "optB86b-vdW": [-1145.3, 80.7], "LDA": [-1168.7, 95.7]}, "electrons_moved_up_across_each_gap_1e12_per_cm2": {"r²SCAN+rVV10": [-2.82, -0.59]}, "gap_eV": {"r²SCAN+rVV10": -0.016, "rev-vdW-DF2": -0.068, "rev-vdW-DF2 with spin–orbit coupling": -0.069, "optB86b-vdW": -0.062, "LDA": -0.162}, "valence_and_conduction_edges_against_the_vacuum_above_eV": {"r²SCAN+rVV10": [-5.644, -5.661], "rev-vdW-DF2": [-5.556, -5.624], "rev-vdW-DF2 with spin–orbit coupling": [-5.554, -5.624], "optB86b-vdW": [-5.528, -5.59], "LDA": [-5.375, -5.537]}, "their_places": {"r²SCAN+rVV10": ["0.40 of the way from Γ to K, with 0%, 51% and 49% on the layers from the bottom", "Γ, with 94%, 5% and 1% on the layers from the bottom"], "rev-vdW-DF2 with spin–orbit coupling": ["0.41 of the way from Γ to K, with 0%, 54% and 46% on the layers from the bottom", "Γ, with 89%, 9% and 2% on the layers from the bottom"]}, "r²SCAN+rVV10_structure": {"cell_A": [[3.3495, -1.9338, 0.0], [3.3495, 1.9338, 0.0], [0.0, 0.0, 40.0]], "fractional_positions": {"S": "0.0000 0.0000 0.1868; 0.3333 0.3333 0.2751; 0.0000 0.0000 0.3458; 0.3333 0.3333 0.4210; 0.0000 0.0000 0.5092; 0.3333 0.3333 0.5799; 0.0000 0.0000 0.6537; 0.3333 0.3333 0.7245; 0.0000 0.0000 0.8128", "In": "0.3333 0.3333 0.2155; 0.6667 0.6667 0.3158; 0.0000 0.0000 0.4495; 0.6667 0.6667 0.5498; 0.6667 0.6667 0.6838; 0.3333 0.3333 0.7841"}}, "notes_on_the_results": {"doubts": ["In r²SCAN+rVV10, rev-vdW-DF2, rev-vdW-DF2 with spin–orbit coupling, optB86b-vdW and LDA the gap of the stack is under 0.15 eV, or closed (bands that overlap can show as a negative gap, or as a small positive one). So small a gap is rough, since the k-mesh and the smearing can move it by a few hundredths of an eV or more.", "No result for HSE06: VASP's electrons didn't converge."]}, "run_times": ["r²SCAN+rVV10 relaxation in VASP, 3 runs (5 atoms): 181 to 215 s each on 8 vCPUs (AMD EPYC).", "r²SCAN+rVV10 relaxation in VASP (15 atoms): 1,025 s on 16 vCPUs (AMD EPYC).", "r²SCAN+rVV10 single point and bands in VASP, 2 runs (15 atoms): 619 to 2,600 s each on 32 vCPUs (AMD EPYC, Intel Xeon).", "r²SCAN+rVV10 single points in VASP (5 atoms): 160 s on 32 vCPUs (AMD EPYC).", "rev-vdW-DF2 relaxation in VASP, 3 runs (5 to 15 atoms): 152 to 1,275 s each on 8 vCPUs (AMD EPYC, Intel Xeon).", "rev-vdW-DF2 single point and bands in VASP (15 atoms): 682 s on 16 vCPUs (AMD EPYC).", "rev-vdW-DF2 single point and bands with spin–orbit coupling in VASP, 2 runs (15 atoms): 1,596 to 3,125 s each on 32 vCPUs (Intel Xeon).", "rev-vdW-DF2 single point and bands in VASP (15 atoms): 433 s on 32 vCPUs (AMD EPYC).", "rev-vdW-DF2 single points in VASP (5 atoms): 64 s on 16 vCPUs (AMD EPYC).", "optB86b-vdW relaxation in VASP, 3 runs (5 to 15 atoms): 141 to 1,214 s each on 8 vCPUs (AMD EPYC, Intel Xeon).", "optB86b-vdW single point and bands in VASP (15 atoms): 326 s on 16 vCPUs (AMD EPYC).", "optB86b-vdW single point and bands in VASP (15 atoms): 473 s on 32 vCPUs (AMD EPYC).", "optB86b-vdW single points in VASP (5 atoms): 153 s on 16 vCPUs (Intel Xeon).", "LDA relaxation in VASP, 3 runs (5 to 15 atoms): 60 to 1,195 s each on 8 vCPUs (AMD EPYC, Intel Xeon).", "LDA single point and bands in VASP (15 atoms): 355 s on 16 vCPUs (AMD EPYC).", "LDA single point and bands in VASP (15 atoms): 479 s on 32 vCPUs (AMD EPYC).", "LDA single points in VASP (5 atoms): 129 s on 16 vCPUs (Intel Xeon).", "r²SCAN+rVV10 single points with spin in VASP (15 atoms): 1,393 s on 16 vCPUs (AMD EPYC).", "r²SCAN+rVV10 single points of the layers, together and alone, in VASP (15 atoms): 1,249 s on 32 vCPUs (Intel Xeon).", "hybrid's single point in VASP, with no result: 818 s on 32 vCPUs (Intel Xeon)."]}